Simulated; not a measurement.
{"title": "Electromigration barriers: the Ta vacancy on TaSi2(11-20)", "crystal": {"formula": "TaSi2", "structure": "C40", "space group": "P6_222 (180)", "r²SCAN conventional cell's edges in Å, and its angles": [4.777, 4.777, 6.557, 90.0, 90.0, 120.0]}, "face": "An ideal cut, bare and relaxed, with no search for a reconstruction or segregation. It has Si and Ta outermost. Of this plane's 2 ideal cuts it's the lowest in r²SCAN, at the exact composition. Those cuts are all between whole layers. A face with only part of its top layer wasn't among them, and can be lower.", "method": "Plane-wave PAW DFT, in a periodic slab of 144 atoms, 8.4 Å thick, with its lowest layers held, about 15 Å of vacuum and a dipole correction, at the perfect crystal's lattice at 0 K, with no spin–orbit coupling or zero-point energy. The learned potential PET-MAD proposed the starting structures, and gives none of the values. Structures and vibrations are r²SCAN's, without spin, with 0.25 eV of Gaussian smearing and k-points about 0.20 Å⁻¹ apart. Energies are single points on an interpolated mesh that is twice as fine, extrapolated from 0.15 eV of smearing to none, each with a search for lower electronic and magnetic states at 0.38 Å⁻¹. PBEsol and RPBE take those structures, scaled to their own volumes of the crystal. The smooth cutoff's middle is 360 eV in r²SCAN and 360 eV in the others. In our usual cell, of 72 sites, the defect came too near its own image, so the whole search was repeated in this wider one. Forms or routes that had seemed lower in a narrower cell were then tried in this one by DFT, where they fitted, which gave nothing lower by over 0.03 eV (in runs that aren't listed here). The runs below include every cell's, and our tests of size began from the usual cells. The chemical potentials come from a bulk cell of 162 sites.", "lab_check": "This method missed its lab check. The main method differed from 11 measured barriers of a metal's own adatom, on faces of Al, Cu, Ir, Rh and W, by 22% on average (9 too high), and gave no value for 1 more. Our limit for passing is 20%. Vacancies, formation energies and compounds' faces are unchecked.", "our_tests": "In r²SCAN, on pure metals, larger slabs moved 47 defects' easiest barriers on average by 5% of their mean size (0.29 eV at most, and 8 by over 10%), their formation energies by 10% (0.22 eV, and 22), and 39 activation energies by 4% (0.28 eV, and 7). Denser k-points moved barriers and activation energies by under 1% on average, and δD's prefactor by up to twofold. Compounds' faces weren't tested so. A search can miss a lower form or route. ", "about": "As this defect travels it carries 1 Ta atom the other way. A migration barrier is the highest saddle of the lowest route found on which the defect advances without end, over the lowest form that has the same atoms, which needn't lie on that route. How much it carries depends on its number too, so the activation energy adds its formation energy, with atoms taken from or given to the bulk. That is an effective energy at 300 °C, with the chemical potentials that the bulk's single defects set at the exact composition. δD is its number per area in equilibrium, with its vibrations' entropy, times its diffusion coefficient and an atom's volume, on a terrace with no steps or thermal expansion. Neither δD nor the activation energy is given where it forms for under 0.15 eV in this slab, since a face with so cheap a defect wouldn't stay as it was cut. Rates are from classical harmonic transition-state theory, with the forms in equilibrium with each other, and are poor for barriers under about 0.15 eV. All methods use r²SCAN's vibrations of all the free atoms, in which any mode under 0.8 THz counts as that, but for a saddle's unstable one. Diffusion is that of a walk on the listed hops. A hop with no prefactor of its own takes that of r²SCAN's limiting one, and a form with no vibrations of its own takes the entropy of r²SCAN's lowest. The walk's count of parallel paths can be threefold off. The temperatures stand for a working chip, an accelerated test and the hottest step in making its wiring, at zero pressure. The current's force isn't calculated here. Lengths are in Å, volumes in Å³, charges in e and moments in μB. Directions have three indices. Bader charges are rough, and are left out where the program found their basins unstable.", "search": {"about": "The potential tried hops of near atoms of either element into an empty site, and of two in a chain where one alone fell back. The defect had to stay within about 5 Å across, with at most three further misplaced atoms or empty sites, and no deeper than 1.6 Å. That width left out its displaced neighbours. A second search, from another seed, went on from the first. It sought no saddle over 7 eV. r²SCAN screened the likely hops by single points, and refined the lowest routes by climbing-image elastic bands.", "on the potential": {"forms": 113, "elastic bands": 716}, "in r²SCAN": {"single points": 49, "relaxations": 7, "elastic bands": 10}}, "effective formation energy of its lowest form, eV": {"r²SCAN": 0.08, "PBEsol": 0.14, "RPBE": 0.09, "spread": "0.06 eV, or 55% of their mean size"}, "supercell": [[13.1139, -8.2733, 0.0], [13.1139, 8.2733, 0.0], [0.0, 0.0, 23.0]], "top layers of the clean face, in r²SCAN": {"Si": {"mean Bader charge": -0.46}, "Ta": {"mean Bader charge": 0.91}}, "forms, with energies over each method's lowest": [{"form": 1, "energy, eV": {"r²SCAN": 0.0, "PBEsol": 0.0, "RPBE": 0.0}, "in r²SCAN": {"parts": [{"part": "Ta vacancy", "site's depth under the top": 0.2, "neighbours": {"Si": "1 at 2.34, 1 at 2.49, 2 at 2.51, 1 at 2.60, 1 at 2.63, 1 at 2.70", "Ta": "1 at 3.15"}, "neighbours in the perfect cell": {"Si": "1 at 2.52, 1 at 2.57, 2 at 2.59, 2 at 2.68, 1 at 2.72", "Ta": "1 at 3.05"}, "neighbours' mean Bader charges": {"Si": -0.34, "Ta": 0.9}}], "structure": {"elements, in order": "Si32Ta16Si64Ta31", "positions": [[18.578, -2.8261, 6.5], [5.4641, 2.8261, 6.5], [16.3924, -4.792, 7.635], [14.2067, -3.4814, 7.635], [3.2785, 0.6553, 7.7533], [14.2067, -0.6553, 7.7533], [5.4641, 1.3106, 8.8883], [18.578, -1.3106, 8.8883], [12.0211, 5.4473, 6.5], [12.0211, 2.8261, 6.5], [9.8354, 3.4814, 7.635], [7.6497, 4.792, 7.635], [9.8354, 0.6553, 7.7533], [20.7636, -0.6553, 7.7533], [12.0211, 1.3106, 8.8883], [12.0211, 6.9627, 8.8883], [5.4641, -2.8261, 6.5], [18.578, 2.8261, 6.5], [16.3924, 3.4814, 7.635], [14.2067, 4.792, 7.635], [16.3924, 0.6553, 7.7533], [1.0928, -0.6553, 7.7533], [18.578, 1.3106, 8.8883], [5.4641, -1.3106, 8.8883], [12.0211, -2.8261, 6.5], [12.0211, -5.4473, 6.5], [9.8354, -4.792, 7.635], [7.6497, -3.4814, 7.635], [22.9493, 0.6553, 7.7533], [7.6497, -0.6553, 7.7533], [12.0211, -6.9627, 8.8883], [12.0211, -1.3106, 8.8883], [5.4641, 0.0, 6.5], [14.2067, -6.205, 7.6942], [16.3924, -2.0683, 7.6942], [18.578, -4.1367, 8.8883], [12.0211, 0.0, 6.5], [7.6497, 2.0683, 7.6942], [9.8354, 6.205, 7.6942], [12.0211, 4.1367, 8.8883], [18.578, 0.0, 6.5], [14.2067, 2.0683, 7.6942], [3.2785, -2.0683, 7.6942], [18.578, 4.1367, 8.8883], [25.135, 0.0, 6.5], [20.7636, 2.0683, 7.6942], [9.8354, -2.0683, 7.6942], [12.0211, -4.1367, 8.8883], [16.3913, -0.659, 9.965], [1.0884, 0.6626, 9.9734], [16.3677, -3.4632, 10.0542], [14.2151, -4.7812, 10.1085], [18.5998, -2.8272, 11.2939], [5.456, 2.8299, 11.3074], [16.3725, -4.7344, 12.3655], [14.2084, -3.4619, 12.4646], [3.2783, 0.6589, 12.52], [14.2295, -0.6644, 12.611], [5.4881, 1.4083, 13.7661], [18.5641, -1.3831, 13.694], [16.4138, -0.7743, 14.7393], [1.0969, 0.6343, 14.7761], [16.298, -3.2563, 14.7515], [14.175, -4.7079, 14.8137], [22.9586, -0.6542, 9.9743], [7.6444, 0.6567, 9.9748], [9.8228, 4.8012, 10.0767], [7.6613, 3.4711, 10.0796], [12.0294, 5.4442, 11.3125], [12.007, 2.8242, 11.3071], [9.8283, 3.492, 12.3868], [7.6519, 4.7783, 12.394], [9.8359, 0.6328, 12.5057], [20.7647, -0.6422, 12.5058], [12.0486, 1.3592, 13.7605], [11.9846, 6.9014, 13.7639], [22.9471, -0.5883, 14.7699], [7.6475, 0.5905, 14.7733], [9.7995, 4.8059, 14.8583], [7.6663, 3.4828, 14.8629], [3.2819, -0.6527, 9.9774], [14.2066, 0.6532, 9.9882], [16.3782, 4.803, 10.0847], [14.2188, 3.4701, 10.0768], [5.4671, -2.8197, 11.3144], [18.5639, 2.8308, 11.3085], [16.3855, 3.4667, 12.4092], [14.2086, 4.7711, 12.3894], [16.3853, 0.6401, 12.4875], [1.1032, -0.6263, 12.5088], [18.6139, 1.3554, 13.7715], [5.4126, -1.3664, 13.7729], [3.2833, -0.5386, 14.7906], [14.1273, 0.6151, 14.709], [16.3589, 4.7379, 14.8726], [14.2298, 3.4518, 14.852], [9.8443, -0.6588, 9.9835], [20.7596, 0.6579, 9.9727], [9.8228, -3.4699, 10.0792], [7.6619, -4.8004, 10.0816], [12.0283, -2.8274, 11.3297], [12.0084, -5.4425, 11.3122], [9.8111, -4.7823, 12.38], [7.645, -3.4898, 12.3934], [22.9411, 0.6471, 12.5028], [7.6416, -0.6368, 12.5114], [12.0672, -6.894, 13.7499], [12.0432, -1.4665, 13.7536], [9.8654, -0.6039, 14.7534], [20.7651, 0.5958, 14.7864], [9.7858, -3.4681, 14.881], [7.6741, -4.7949, 14.8623], [14.1872, -2.0621, 10.0958], [16.3972, -6.1968, 10.0724], [5.4583, 0.0085, 11.3121], [14.2398, -6.2006, 12.4407], [16.4078, -2.0409, 12.3559], [18.5628, -4.1172, 13.6539], [16.2886, -6.086, 14.6581], [20.7649, -2.0703, 10.0754], [9.8392, 2.0723, 10.08], [12.0402, -0.0253, 11.3292], [7.6742, 2.068, 12.4595], [22.9282, -2.0649, 12.4553], [12.0162, 4.1269, 13.6622], [20.831, -2.0785, 14.678], [9.7505, 2.0867, 14.6717], [14.1996, 6.2032, 10.0821], [16.4011, 2.0781, 10.0676], [18.5785, 0.0015, 11.2947], [14.219, 2.0495, 12.4353], [16.3621, 6.2015, 12.4796], [18.5722, 4.1323, 13.6643], [14.3032, 6.1983, 14.6709], [16.2965, 1.9985, 14.6952], [7.6425, -2.0703, 10.084], [9.8388, -6.2023, 10.075], [25.1383, 0.003, 11.3109], [20.7714, 2.0664, 12.4586], [9.7931, -2.0662, 12.4435], [11.9663, -4.1551, 13.6562], [7.7106, -2.077, 14.6753], [22.879, 2.0881, 14.6691]]}}}, {"form": 2, "energy, eV": {"r²SCAN": 1.18, "PBEsol": 1.35, "RPBE": 1.16}, "in r²SCAN": {"parts": [{"part": "Ta vacancy", "site's depth under the top": 0.2}, {"part": "Ta vacancy", "site's depth under the top": 0.2}, {"part": "Ta on Si's site", "site's depth under the top": 0.1}, {"part": "Si adatom", "height over the top": 0.88, "straight beneath": "no atom", "neighbours": {"Si": "1 at 2.34, 1 at 2.55", "Ta": "1 at 2.67, 1 at 2.75, 1 at 3.09"}}], "the parts' distances from each other, from an antisite's lattice site": [4.64, 2.59, 4.14, 2.68, 4.54, 2.47]}}, {"form": 3, "energy, eV": {"r²SCAN": 1.29, "PBEsol": 1.63, "RPBE": 1.21}, "in r²SCAN": {"parts": [{"part": "Si vacancy", "site's depth under the top": 1.1}, {"part": "Ta vacancy", "site's depth under the top": 0.2}, {"part": "Si adatom", "height over the top": 1.53, "straight beneath": "no atom", "neighbours": {"Si": "1 at 2.31, 1 at 2.33", "Ta": "1 at 2.75, 1 at 2.77"}}], "the parts' distances from each other": [2.57, 4.34, 6.1]}}, {"form": 4, "energy, eV": {"r²SCAN": 2.05, "PBEsol": 2.11, "RPBE": 1.86}, "in r²SCAN": {"parts": [{"part": "Ta vacancy", "site's depth under the top": 1.2}]}}, {"form": 5, "energy, eV": {"r²SCAN": 2.18, "PBEsol": 2.31, "RPBE": 2.09}, "in r²SCAN": {"parts": [{"part": "Ta vacancy", "site's depth under the top": 0.2}, {"part": "Ta vacancy", "site's depth under the top": 0.2}, {"part": "Ta adatom", "height over the top": -0.55, "straight beneath": "no atom", "neighbours": {"Si": "2 at 2.44, 2 at 2.56", "Ta": "2 at 2.97"}}], "dumbbell": "Ta and Si share Si's site, 2.56 Å apart.", "the parts' distances from each other": [4.59, 2.32, 2.33], "other atoms far off any site, with that distance": [["Si", 1.23], ["Si", 1.22]]}}, {"form": 6, "energy, eV": {"r²SCAN": 3.35, "PBEsol": 3.57, "RPBE": 3.12}, "in r²SCAN": {"parts": [{"part": "Ta vacancy", "site's depth under the top": 1.2}, {"part": "Ta vacancy", "site's depth under the top": 0.2}, {"part": "Ta on Si's site", "site's depth under the top": 1.1}, {"part": "Si adatom", "height over the top": 1.47, "straight beneath": "no atom", "neighbours": {"Si": "2 at 2.34", "Ta": "2 at 2.72"}}], "the parts' distances from each other, from an antisite's lattice site": [3.21, 2.76, 5.76, 2.57, 5.97, 4.21], "other atoms far off any site, with that distance": [["Ta", 0.87], ["Si", 0.67]]}}], "hops, with energies likewise": [{"hop": 1, "from form": 3, "to form": 1, "moves": ["Si goes 2.24 Å, from Si's site to Si's site", "Si goes 2.04 Å, from off the sites to Si's site"], "saddle, eV": {"r²SCAN": 1.51, "PBEsol": 1.76, "RPBE": 1.45}}, {"hop": 2, "from form": 1, "to form": 2, "moves": ["Ta goes 2.76 Å, from Ta's site to Si's site", "Si goes 2.43 Å, from Si's site to off the sites"], "saddle, eV": {"r²SCAN": 1.87, "PBEsol": 1.94, "RPBE": 1.77}}, {"hop": 3, "from form": 1, "to form": 2, "moves": ["Si goes 2.38 Å, from Si's site to off the sites", "Ta goes 2.32 Å, from Ta's site to Si's site"], "saddle, eV": {"r²SCAN": 2.07, "PBEsol": 2.22, "RPBE": 1.98}}, {"hop": 4, "from form": 1, "to form": 5, "moves": ["Ta goes 2.21 Å, from Ta's site to off the sites", "Si goes 1.27 Å, from Si's site to off the sites", "Si goes 1.16 Å, from Si's site to off the sites"], "saddle, eV": {"r²SCAN": 2.43, "PBEsol": 2.47, "RPBE": 2.3}, "r²SCAN Vineyard prefactor from form 1, THz": 190.0}, {"hop": 5, "from form": 3, "to form": 6, "moves": ["Ta goes 2.34 Å, from Ta's site to off the sites"], "saddle, eV": {"r²SCAN": 3.6, "PBEsol": 3.77, "RPBE": 3.34}}, {"hop": 6, "from form": 4, "to form": 6, "moves": ["Si goes 2.02 Å, from Si's site to Si's site", "Ta goes 1.9 Å, from Ta's site to off the sites", "Si goes 1.89 Å, from Si's site to off the sites"], "saddle, eV": {"r²SCAN": 3.83, "PBEsol": 4.1, "RPBE": 3.6}, "r²SCAN Vineyard prefactor from form 1, THz": 1400.0}], "directions": {"along [001]": {"the hops in one period of r²SCAN's route, each in some orientation and sense": [6, 5, 1, 4, 4, 1, 5, 6], "limiting hop": {"r²SCAN": 6, "PBEsol": 6, "RPBE": 6}, "migration barrier, eV": {"r²SCAN": 3.83, "PBEsol": 4.1, "RPBE": 3.6, "spread": "0.50 eV, or 13% of their mean size"}, "rates": {"r²SCAN unstable mode, i THz": 2.0, "r²SCAN Vineyard prefactor from form 1, in the fixed cell, THz": 1400.0, "log10 of the passages over one such saddle each way, per second, over the number of defects in the lowest form": {"100 °C": {"r²SCAN": -36.6, "PBEsol": -40.2, "RPBE": -33.5, "spread": 6.7}, "300 °C": {"r²SCAN": -18.5, "PBEsol": -20.9, "RPBE": -16.5, "spread": 4.4}, "400 °C": {"r²SCAN": -13.5, "PBEsol": -15.5, "RPBE": -11.8, "spread": 3.7}}}, "log10 of the defect's own diffusion coefficient at 300 °C, in cm²/s": {"r²SCAN": -33.5, "PBEsol": -35.9, "RPBE": -31.5}, "limiting saddle, in r²SCAN": {"moving atoms": [{"element": "Si", "off the straight line": 0.69, "neighbours": {"Si": "1 at 2.35, 1 at 2.40", "Ta": "1 at 2.67, 1 at 2.71, 1 at 2.82"}, "Bader charge": -0.43}, {"element": "Ta", "off the straight line": 0.04, "neighbours": {"Si": "1 at 2.54, 1 at 2.58, 1 at 2.63, 1 at 2.68, 1 at 2.71, 2 at 3.12"}, "Bader charge": 1.06}, {"element": "Si", "off the straight line": 0.23, "neighbours": {"Si": "1 at 2.35, 1 at 2.40", "Ta": "1 at 2.64, 1 at 2.68"}, "Bader charge": -0.32}], "structure": {"elements, in order": "Si32Ta16Si64Ta31", "positions": [[18.578, -2.8261, 6.5], [5.4641, 2.8261, 6.5], [16.3924, -4.792, 7.635], [14.2067, -3.4814, 7.635], [3.2785, 0.6553, 7.7533], [14.2067, -0.6553, 7.7533], [5.4641, 1.3106, 8.8883], [18.578, -1.3106, 8.8883], [12.0211, 5.4473, 6.5], [12.0211, 2.8261, 6.5], [9.8354, 3.4814, 7.635], [7.6497, 4.792, 7.635], [9.8354, 0.6553, 7.7533], [20.7636, -0.6553, 7.7533], [12.0211, 1.3106, 8.8883], [12.0211, 6.9627, 8.8883], [5.4641, -2.8261, 6.5], [18.578, 2.8261, 6.5], [16.3924, 3.4814, 7.635], [14.2067, 4.792, 7.635], [16.3924, 0.6553, 7.7533], [1.0928, -0.6553, 7.7533], [18.578, 1.3106, 8.8883], [5.4641, -1.3106, 8.8883], [12.0211, -2.8261, 6.5], [12.0211, -5.4473, 6.5], [9.8354, -4.792, 7.635], [7.6497, -3.4814, 7.635], [22.9493, 0.6553, 7.7533], [7.6497, -0.6553, 7.7533], [12.0211, -6.9627, 8.8883], [12.0211, -1.3106, 8.8883], [5.4641, 0.0, 6.5], [14.2067, -6.205, 7.6942], [16.3924, -2.0683, 7.6942], [18.578, -4.1367, 8.8883], [12.0211, 0.0, 6.5], [7.6497, 2.0683, 7.6942], [9.8354, 6.205, 7.6942], [12.0211, 4.1367, 8.8883], [18.578, 0.0, 6.5], [14.2067, 2.0683, 7.6942], [3.2785, -2.0683, 7.6942], [18.578, 4.1367, 8.8883], [25.135, 0.0, 6.5], [20.7636, 2.0683, 7.6942], [9.8354, -2.0683, 7.6942], [12.0211, -4.1367, 8.8883], [16.4004, -0.6588, 9.9693], [1.0845, 0.6616, 9.9782], [16.3789, -3.4832, 10.0831], [14.2224, -4.798, 10.1061], [18.6377, -2.7726, 11.3933], [5.4767, 2.8847, 11.3329], [16.4863, -4.7742, 12.5008], [14.239, -3.5038, 12.419], [3.2484, 0.6368, 12.4906], [14.2654, -0.6543, 12.5087], [5.4369, 1.3829, 13.6583], [17.2881, -1.5389, 14.8373], [15.8292, -0.1055, 16.0947], [1.0444, 0.5585, 14.8064], [16.5194, -3.7545, 14.7835], [14.2337, -4.6954, 14.8783], [22.9517, -0.6524, 9.9512], [7.6431, 0.6604, 9.9742], [9.8213, 4.8004, 10.0514], [7.6612, 3.4628, 10.0515], [12.0244, 5.4457, 11.2848], [12.0073, 2.8335, 11.3183], [9.8109, 3.5449, 12.3444], [7.6084, 4.7698, 12.3565], [9.8304, 0.6588, 12.5361], [20.7922, -0.6556, 12.3502], [11.9866, 1.4391, 13.7904], [11.9441, 6.9364, 13.7002], [22.7355, -0.784, 14.7424], [7.6445, 0.6241, 14.7777], [9.6122, 5.0265, 14.7646], [7.5139, 3.7549, 14.7046], [3.2773, -0.6622, 9.9683], [14.1977, 0.6645, 9.9767], [16.3776, 4.7937, 10.0811], [14.2235, 3.4663, 10.0735], [5.4693, -2.8157, 11.305], [18.5647, 2.8506, 11.309], [16.3827, 3.4953, 12.3997], [14.1784, 4.7825, 12.3943], [16.4423, 0.6601, 12.5597], [1.0676, -0.6517, 12.5015], [18.5719, 1.4944, 13.784], [5.4128, -1.3376, 13.7523], [3.22, -0.6571, 14.7549], [14.1046, 0.6401, 14.6826], [16.3101, 4.8, 14.8537], [14.174, 3.4881, 14.8616], [9.8489, -0.653, 9.9884], [20.751, 0.6612, 9.9661], [9.8308, -3.4667, 10.1037], [7.6655, -4.7939, 10.0788], [12.0493, -2.8228, 11.3507], [12.0039, -5.4391, 11.3325], [9.8231, -4.7831, 12.4151], [7.6611, -3.4724, 12.3949], [22.9074, 0.6286, 12.4844], [7.6567, -0.6338, 12.5047], [12.0117, -6.8994, 13.7781], [12.0608, -1.3783, 13.8606], [9.8678, -0.5246, 14.8091], [20.5893, 0.5294, 14.769], [9.7865, -3.519, 14.8895], [7.6438, -4.7674, 14.8741], [14.2027, -2.0604, 10.1097], [16.4055, -6.2088, 10.0972], [5.4522, 0.0007, 11.3054], [14.2178, -6.1971, 12.4911], [16.3905, -2.0759, 12.3832], [14.5099, -1.9975, 14.7223], [16.2582, -6.281, 14.7029], [20.7672, -2.0842, 10.0212], [9.8431, 2.0728, 10.0811], [12.0309, 0.0039, 11.3457], [7.6902, 2.0793, 12.4538], [22.9344, -2.0436, 12.3493], [11.9567, 4.1806, 13.6586], [19.9015, -2.0222, 14.2999], [9.6449, 2.2488, 14.6458], [14.2019, 6.1945, 10.0733], [16.4034, 2.0564, 10.1156], [18.5673, -0.031, 11.3025], [14.2332, 2.0664, 12.448], [16.3522, 6.2008, 12.4421], [18.5692, 4.1803, 13.6587], [14.2028, 6.1805, 14.6725], [16.2793, 2.1236, 14.7615], [7.6492, -2.0669, 10.0801], [9.8378, -6.2001, 10.0832], [25.1117, 0.0117, 11.3013], [20.763, 2.0836, 12.4646], [9.8415, -2.0525, 12.4894], [12.005, -4.1363, 13.6818], [7.7337, -2.0439, 14.6847], [22.7393, 1.9685, 14.6754]]}}}, "across [001]": {"the hops in one period of r²SCAN's route, each in some orientation and sense": [4, 4, 3, 2], "limiting hop": {"r²SCAN": 4, "PBEsol": 4, "RPBE": 4}, "migration barrier, eV": {"r²SCAN": 2.43, "PBEsol": 2.47, "RPBE": 2.3, "spread": "0.17 eV, or 7% of their mean size"}, "rates": {"r²SCAN unstable mode, i THz": 1.6, "r²SCAN Vineyard prefactor from form 1, in the fixed cell, THz": 190.0, "log10 of the passages over one such saddle each way, per second, over the number of defects in the lowest form": {"100 °C": {"r²SCAN": -18.6, "PBEsol": -19.1, "RPBE": -16.8, "spread": 2.3}, "300 °C": {"r²SCAN": -7.1, "PBEsol": -7.4, "RPBE": -5.9, "spread": 1.5}, "400 °C": {"r²SCAN": -3.9, "PBEsol": -4.2, "RPBE": -2.9, "spread": 1.3}}}, "log10 of the defect's own diffusion coefficient at 300 °C, in cm²/s": {"r²SCAN": -21.9, "PBEsol": -22.2, "RPBE": -20.7}, "limiting saddle, in r²SCAN": {"moving atoms": [{"element": "Ta", "off the straight line": 0.08, "neighbours": {"Si": "1 at 2.41, 1 at 2.50, 1 at 2.58, 1 at 2.83", "Ta": "1 at 2.80, 1 at 3.06"}, "Bader charge": 0.77}, {"element": "Si", "off the straight line": 0.07, "neighbours": {"Si": "1 at 2.30, 1 at 2.58", "Ta": "1 at 2.58, 1 at 2.64, 1 at 3.04"}, "Bader charge": -0.34}, {"element": "Si", "off the straight line": 0.16, "neighbours": {"Si": "1 at 2.31, 1 at 2.79", "Ta": "1 at 2.50, 1 at 2.75, 1 at 2.84"}, "Bader charge": -0.41}], "structure": {"elements, in order": "Si32Ta16Si64Ta31", "positions": [[18.578, -2.8261, 6.5], [5.4641, 2.8261, 6.5], [16.3924, -4.792, 7.635], [14.2067, -3.4814, 7.635], [3.2785, 0.6553, 7.7533], [14.2067, -0.6553, 7.7533], [5.4641, 1.3106, 8.8883], [18.578, -1.3106, 8.8883], [12.0211, 5.4473, 6.5], [12.0211, 2.8261, 6.5], [9.8354, 3.4814, 7.635], [7.6497, 4.792, 7.635], [9.8354, 0.6553, 7.7533], [20.7636, -0.6553, 7.7533], [12.0211, 1.3106, 8.8883], [12.0211, 6.9627, 8.8883], [5.4641, -2.8261, 6.5], [18.578, 2.8261, 6.5], [16.3924, 3.4814, 7.635], [14.2067, 4.792, 7.635], [16.3924, 0.6553, 7.7533], [1.0928, -0.6553, 7.7533], [18.578, 1.3106, 8.8883], [5.4641, -1.3106, 8.8883], [12.0211, -2.8261, 6.5], [12.0211, -5.4473, 6.5], [9.8354, -4.792, 7.635], [7.6497, -3.4814, 7.635], [22.9493, 0.6553, 7.7533], [7.6497, -0.6553, 7.7533], [12.0211, -6.9627, 8.8883], [12.0211, -1.3106, 8.8883], [5.4641, 0.0, 6.5], [14.2067, -6.205, 7.6942], [16.3924, -2.0683, 7.6942], [18.578, -4.1367, 8.8883], [12.0211, 0.0, 6.5], [7.6497, 2.0683, 7.6942], [9.8354, 6.205, 7.6942], [12.0211, 4.1367, 8.8883], [18.578, 0.0, 6.5], [14.2067, 2.0683, 7.6942], [3.2785, -2.0683, 7.6942], [18.578, 4.1367, 8.8883], [25.135, 0.0, 6.5], [20.7636, 2.0683, 7.6942], [9.8354, -2.0683, 7.6942], [12.0211, -4.1367, 8.8883], [16.3847, -0.6641, 9.9862], [1.0856, 0.6566, 9.9678], [16.3613, -3.4364, 10.03], [14.2095, -4.785, 10.1275], [18.5785, -2.8198, 11.2835], [5.5176, 2.7932, 11.2659], [16.5084, -4.728, 12.104], [14.1871, -3.4777, 12.5441], [3.2647, 0.6638, 12.6248], [14.217, -0.6661, 12.6821], [5.3749, 1.5216, 13.8284], [18.6048, -1.3763, 13.6767], [16.5336, -0.5088, 14.7394], [1.0311, 0.5269, 14.7044], [16.7106, -2.7732, 15.1782], [13.4553, -5.6405, 15.3121], [22.948, -0.6552, 9.9623], [7.6412, 0.6519, 9.9847], [9.826, 4.8045, 10.0792], [7.6745, 3.4793, 10.0729], [12.0277, 5.4402, 11.3019], [12.0051, 2.8277, 11.3134], [9.8227, 3.4958, 12.3899], [7.6515, 4.7809, 12.3904], [9.833, 0.6363, 12.5142], [20.7746, -0.6473, 12.4922], [12.0484, 1.3969, 13.787], [11.9763, 6.9347, 13.7891], [22.936, -0.5737, 14.7906], [7.5835, 0.5957, 14.7915], [9.8022, 4.8115, 14.8574], [7.6689, 3.5048, 14.8894], [3.2799, -0.6492, 9.9845], [14.2019, 0.644, 9.9965], [16.3763, 4.804, 10.0787], [14.2156, 3.4682, 10.0791], [5.4664, -2.8261, 11.3086], [18.5629, 2.8325, 11.2963], [16.3869, 3.4829, 12.3854], [14.2065, 4.7815, 12.387], [16.3826, 0.65, 12.457], [1.0885, -0.6607, 12.453], [18.6031, 1.3296, 13.7668], [5.4307, -1.4096, 13.7684], [3.3707, -0.7045, 14.784], [14.1364, 0.6741, 14.7463], [16.3685, 4.7887, 14.8478], [14.2175, 3.478, 14.8472], [9.8458, -0.6581, 9.9926], [20.7582, 0.6609, 9.9657], [9.8206, -3.47, 10.0802], [7.6593, -4.7985, 10.0793], [12.0145, -2.8328, 11.3472], [12.0025, -5.4417, 11.3113], [9.8065, -4.7772, 12.3816], [7.6433, -3.4928, 12.3928], [22.9152, 0.6456, 12.4783], [7.6281, -0.6188, 12.5333], [11.989, -6.9399, 13.6405], [12.0207, -1.5117, 13.7897], [9.8552, -0.5951, 14.7585], [20.7692, 0.6019, 14.803], [9.7976, -3.4685, 14.8904], [7.6744, -4.8062, 14.8586], [14.1804, -2.0731, 10.1292], [16.3973, -6.2023, 10.0505], [5.4354, 0.0257, 11.3424], [14.2103, -6.2304, 12.4314], [16.3963, -2.0696, 12.4483], [18.5946, -4.0697, 13.6545], [15.7589, -4.9484, 14.3874], [20.7595, -2.0702, 10.0761], [9.8401, 2.0715, 10.0869], [12.0438, -0.0315, 11.3522], [7.6708, 2.074, 12.4799], [22.9384, -2.06, 12.4538], [12.0109, 4.1514, 13.6641], [20.836, -2.0664, 14.6876], [9.7267, 2.0877, 14.6763], [14.1968, 6.1981, 10.0652], [16.3966, 2.0795, 10.0615], [18.5855, 0.0035, 11.2833], [14.2198, 2.0615, 12.438], [16.3682, 6.2195, 12.4509], [18.5769, 4.1173, 13.6603], [14.2735, 6.2018, 14.6595], [16.3212, 2.073, 14.663], [7.6408, -2.0684, 10.0902], [9.8355, -6.1975, 10.0754], [25.1207, -0.016, 11.2782], [20.7612, 2.067, 12.4536], [9.7798, -2.059, 12.4484], [11.9487, -4.2039, 13.6873], [7.7251, -2.0886, 14.683], [22.8783, 2.0761, 14.6742]]}}}}, "in a cell of 72 sites, which isn't used": {"effective formation energy, eV": {"r²SCAN": 0.08, "PBEsol": 0.13, "RPBE": 0.08}, "migration barrier, eV": {"along [001]": {"r²SCAN": 3.73, "PBEsol": 3.96, "RPBE": 3.49}, "across [001]": {"r²SCAN": 2.19, "PBEsol": 2.34, "RPBE": 2.1}}}, "for reference, copper's vacancy on (111), calculated alike": {"migration barrier, eV": {"r²SCAN": 0.74, "PBEsol": 0.75, "RPBE": 0.63}, "activation energy, with its formation, eV": {"r²SCAN": 1.61, "PBEsol": 1.68, "RPBE": 1.35}}, "doubts": ["Some of these results are doubtful; see the notes after them."], "notes_on_the_results": {"doubts": ["The potential's search left paths untried or unsettled that might be lower.", "On the potential it also had a lower form that was too wide, deep or tangled to be followed.", "From r²SCAN with 72 sites to r²SCAN with the 144 that are used, its barrier across [001] goes from 2.19 to 2.43 eV. That may come from the cell, or from a form or route that one search missed.", "In r²SCAN the Si adatom on (11-20) forms for under 0.15 eV, so in equilibrium this face wouldn't stay as it was cut.", "In r²SCAN the Ta vacancy on (11-20) forms for under 0.15 eV, so in equilibrium this face wouldn't stay as it was cut."]}, "run_times": ["r²SCAN relaxation of the crystal, and its stresses in each functional, in the DFT code (9 atoms): 90 s on 16 vCPUs (AMD EPYC).", "r²SCAN relaxation of the clean face in the DFT code (36 atoms): 85 s on 16 vCPUs (Intel Xeon).", "r²SCAN relaxation, 13 runs (71 to 144 atoms): 9 to 22 s each on one H100.", "r²SCAN single point, with a search for lower electronic states, in the DFT code, 14 runs (72 to 144 atoms): 20 to 45 s each on one H100.", "PBEsol single point, with a search for lower electronic states, in the DFT code, 14 runs (72 to 144 atoms): 16 to 33 s each on one H100.", "RPBE single point, with a search for lower electronic states, in the DFT code, 14 runs (72 to 144 atoms): 13 to 21 s each on one H100.", "r²SCAN vibrations in the DFT code, 2 runs (72 to 144 atoms): 72 to 163 s each on one H100.", "search for forms and paths on a learned potential, 2 runs (71 to 143 atoms): 4,945 to 11,986 s each on 16 vCPUs (AMD EPYC).", "r²SCAN single points on proposed structures in the DFT code, 9 runs (71 atoms): 17 to 185 s each on 16 vCPUs (AMD EPYC, Intel Xeon).", "r²SCAN relaxation, 3 runs (71 atoms): 80 to 85 s each on 16 vCPUs (AMD EPYC, Intel Xeon).", "r²SCAN climbing-image elastic band in the DFT code, 8 runs (71 atoms): 350 to 1,580 s each on 16 vCPUs (AMD EPYC, Intel Xeon).", "r²SCAN climbing-image elastic band in the DFT code, 13 runs (71 to 143 atoms): 25 to 116 s each on one H100.", "r²SCAN single point, with a search for lower electronic states, in the DFT code, 13 runs (71 atoms): 196 to 528 s each on 16 vCPUs (AMD EPYC, Intel Xeon).", "PBEsol single point, with a search for lower electronic states, in the DFT code, 13 runs (71 atoms): 85 to 408 s each on 16 vCPUs (AMD EPYC, Intel Xeon).", "RPBE single point, with a search for lower electronic states, in the DFT code, 13 runs (71 atoms): 98 to 692 s each on 16 vCPUs (AMD EPYC, Intel Xeon).", "r²SCAN vibrations, for some of the atoms, in the DFT code, 12 runs (71 atoms): 1,771 to 6,697 s each on 16 vCPUs (AMD EPYC, Intel Xeon).", "r²SCAN single points on proposed structures in the DFT code, 11 runs (143 atoms): 9 to 28 s each on one H100.", "r²SCAN vibrations, for some of the atoms, in the DFT code, 18 runs (143 atoms): 199 to 231 s each on one H100.", "search for forms and paths on a learned potential (143 atoms): 6,074 s on 32 vCPUs (AMD EPYC)."]}